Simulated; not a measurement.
{"formula": "Li4YTaO6", "space_group": "C2", "property": "band gap", "method": {"name": "HSE06, without phonons or spin–orbit coupling, but for the values that name the coupling", "program": "dft"}, "notes": ["HSE06's band edges were sought on its k-mesh, at points where the ground state's bands lie at or near their edges, and where its own levels pointed to a narrower gap. So a place that symmetry doesn't fix is usually taken from those bands, and is only rough.", "The change that spin–orbit coupling makes to the gap is from HSE06 made self-consistent with it.", "Coordinates of k are in the reciprocal axes of the conventional cell."], "values": {"band_gap_eV": 5.91, "gap_type": "indirect", "valence_top_at": "near k = (0.25, 0, −0.04)", "conduction_bottom_at": "zone-boundary point k = (0, 1, 0)", "least_direct_gap_eV": 5.97, "least_direct_gap_at": "zone-boundary point k = (0, 1, 0)", "band_gap_with_spin_orbit_eV": 5.89, "least_direct_gap_with_spin_orbit_eV": 5.96}, "structure": {"cell": {"a": 5.411, "b": 9.578, "c": 5.167, "beta": 108.48}, "sites": [["Li", "2a", 0, 0, 0], ["Li", "2a", 0, 0.3147, 0], ["Li", "2a", 0, 0.6081, 0], ["Li", "2b", 0, 0.1373, 0.5], ["Y", "2b", 0, 0.803, 0.5], ["Ta", "2b", 0, 0.4709, 0.5], ["O", "4c", 0.2194, 0.3248, 0.7332], ["O", "4c", 0.233, 0.4722, 0.2683], ["O", "4c", 0.2216, 0.6226, 0.7352]], "relaxed_in": "r²SCAN", "starting_structure": "a calculated one from the Open Quantum Materials Database"}, "ground_state": {"method": "r²SCAN", "program": "dft", "energy_above_hull_meV_per_atom": 63, "band_gap_eV": 4.84, "band_gap_with_spin_orbit_eV": 4.81, "magnetic_order": "none"}, "notes_on_the_results": {"on_the_method": {"known_error": "In our tests on 35 oxides of early transition metals to which it gave over 4 eV, HSE06's gap was always wider than the measured one, mostly an edge of absorption, by 1.0 eV on average."}}, "run_times": {"this_property": ["HSE06 single point with band energies, 2 runs (12 atoms): 6 s (30 k-points, bands at 2 k-points) and 10 s (36 k-points, bands at 4 k-points) on 16 vCPUs.", "HSE06+SOC single point with band energies (12 atoms, 30 k-points, bands at 2 k-points): 28 s on 16 vCPUs (AMD EPYC).", "Together these used 12 vCPU-minutes."]}}